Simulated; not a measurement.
{"formula": "AgAuTe", "space_group": "F-43m", "property": "plasma frequency and Fermi velocity", "method": {"name": "r²SCAN", "program": "The DFT code and BoltzTraP2 26.3.1", "known_error": "In our tests on 28 metals, its plasma frequencies missed the measured ones by 13% in the median and were mostly too high, most of all in the magnets Fe and FeSn, at 1.7 and 2.6 times the measured."}, "notes": ["BoltzTraP2 interpolated the bands from 624 irreducible k-points. The sums over the Fermi surface are at 300 K, without spin–orbit coupling. The plasma frequency is Drude's, unscreened. All electrons are taken to have one mean free path λ, which isn't calculated. Correlations that make electrons heavier are left out.", "The remaining notes are on the crystal's structure and ground state.", "r²SCAN puts Cu's and Ag's filled d levels too high, so such a compound's gap is typically 0.6 to 1.1 eV too narrow, and can close."], "caution": "Some of these results are doubtful; see the notes after them.", "values": {"plasma_frequency_eV": 0.46, "rms_fermi_velocity_1e5_m_per_s": 2.25, "resistivity_times_mean_free_path_1e-16_ohm_m2": 584}, "structure": {"cell": {"a": 6.593}, "sites": [["Ag", "4a", 0, 0, 0], ["Au", "4c", 0.25, 0.25, 0.25], ["Te", "4b", 0.5, 0.5, 0.5]], "relaxed_in": "r²SCAN", "starting_structure": "a calculated one from the Alexandria database"}, "ground_state": {"method": "r²SCAN", "program": "dft", "energy_above_hull_meV_per_atom": 91, "magnetic_order": "none"}, "notes_on_the_results": {"notes": ["On their own k-mesh, these sums have 0.038 states per eV and atom at the Fermi level.", "In this method it has few carriers, whose number rests on a slight overlap of the bands, so these figures are only rough.", "The remaining notes are on the crystal's structure and ground state.", "Another structure of this formula, one from Alexandria in space group P2_1/c, lies 87 meV per atom below the crystal.", "Spin–orbit coupling takes the ground state's density of states at the Fermi level from 0.05 to 0.03 per eV per atom."]}, "run_times": {"this_property": ["r²SCAN single point with band energies, 7 runs (3 atoms, 9×9×9 k-mesh): from 8 s (bands at 45 k-points) to 20 s (bands at 624 k-points) on 4 vCPUs (Intel Xeon), summing to 97 s.", "BoltzTraP2, band interpolation and Boltzmann transport, 4 runs (3 atoms, 3 bands): from 4 s (45 irreducible k-points) to 8 s (624 irreducible k-points) on 4 vCPUs (AMD EPYC), summing to 21 s.", "Together these used 7.9 vCPU-minutes."]}}